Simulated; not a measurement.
{"formula": "MoP", "space_group": "Pnma", "property": "orbital make-up of the electronic states", "method": {"name": "r²SCAN, with Löwdin's projections of the states", "program": "our DFT code", "known_error": "In our tests on 61 crystals, our DFT code and VASP agreed within 0.05 eV on a centre and 1 point on a share nine times in ten, but another choice of orbitals often changes a share by 10 to 60% of itself, and typically moves a centre by 0.1 eV, or by 0.3 for an early metal's d and 0.7 for a metal's p."}, "notes": ["Our DFT code projects the states on free atoms' orbitals, made orthogonal by Löwdin's method, and our own script averages over energy, so counts and shares are approximate.", "A shell's centre is the mean energy of the middle 80% of its filled states, over all its element's atoms, and its marks are the means around their 10% and 90% points. Its count includes its share of the bonds, so a formally empty shell has one too.", "Energies are from the Fermi level, and states are counted down to −17 eV. A shell may have gaps between its marks, so its centre is a mean and needn't be a level. Weight in a distant band can pull a mark far out, and the centre too.", "Densities of states are of both spins, and are converged to about 5%, except beside narrow peaks and in dips. Those at the Fermi level are averaged over about 0.1 eV, so beside a steep edge they take in its tail.", "The rest of the states lies in shells that aren't named, such as most elements' outer s, or in no orbital, as between the atoms. Most metals' empty p shells aren't projected on, so their neighbours' counts and shares take in part of that weight."], "structure": {"cell": {"a": 5.721, "b": 3.251, "c": 6.246}, "sites": [["Mo", "4c", 0.0126, 0.25, 0.1888], ["P", "4c", 0.1862, 0.25, 0.5664]], "relaxed_in": "r²SCAN", "starting_structure": "a calculated one from the Alexandria database"}, "values": {"filled_shells": {"Mo 4d": {"electrons_per_atom": 5.4, "centre_eV": -3.24, "lower_mark_eV": -7.6, "upper_mark_eV": -0.7}, "P 3p": {"electrons_per_atom": 3.4, "centre_eV": -4.69, "lower_mark_eV": -7.1, "upper_mark_eV": -2.3}}, "states_at_the_fermi_level_per_eV_per_atom": 0.47, "mean_states_per_eV_per_atom_in_ranges_from_the_fermi_level": {"−1.5 to 0 eV": 0.45, "−0.3 to 0 eV": 0.47, "0 to 0.3 eV": 0.51, "0 to 1.5 eV": 0.61}, "shares_at_the_fermi_level_percent": {"Mo 4d": 83, "P 3p": 9, "the rest": 8}, "states_at_the_fermi_level_per_eV_per_atom_of_its_element": {"Mo 4d": 0.78, "P 3p": 0.086}}, "ground_state": {"method": "r²SCAN", "program": "our DFT code", "energy_above_hull_meV_per_atom": 99, "magnetic_order": "none"}, "notes_on_the_results": {"notes": ["Within 1.5 eV of the Fermi level the density of states, per eV and atom and averaged over about 0.1 eV, is highest (0.83) at +0.45 eV. Within 1.5 eV of the Fermi level it is lowest (0.33) at −1.15 eV.", "The remaining notes are on the crystal's structure and ground state.", "The crystal lies 99 meV per atom above another structure of this formula, a measured one (COD 1539074) in space group P-6m2."]}, "run_times": {"this_property": ["Our DFT code, r²SCAN single point with density of states (8 atoms, 396 k-points, 2,640-point k-mesh for the density of states): 15 s on 16 vCPUs (AMD EPYC)."]}}